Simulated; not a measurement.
{"conductor": "NiSi2 (fluorite)", "grain_boundary": "asymmetric 21.8° boundary (1 -5 3)/(1 -17 5) (Σ21)", "series": ["Asymmetric high-angle grain boundaries in NiSi2 (fluorite)", "The asymmetric 21.8° boundary (1 -5 3)/(1 -17 5) (Σ21) in cubic conductors"], "method_of_the_energies": "Plane-wave PAW DFT in our DFT code, at 0 K, without vibrations or spin–orbit coupling. The periodic cell has 294 atoms, and two boundaries about 15 Å apart, which an inversion makes alike. r²SCAN relaxed its atoms (to 0.015 eV/Å, on a coarser mesh, and without the program's test for saddles) and its third vector. The energies are single points on a mesh of 16 k-points in the whole zone, in a single layer along the normal, with a Gaussian smearing of 0.15 eV extrapolated to none, and with the search for lower electronic states on. Those in PBEsol and RPBE are on r²SCAN's structures, scaled evenly to each method's own bulk volume. The plane waves fade out smoothly around 480 eV in r²SCAN, 450 eV in PBEsol and 450 eV in RPBE. The boundary's energy is the excess over the perfect crystal, on the same k-points in the plane, so that much of their error cancels.", "method_of_the_resistance": "Landauer transmission at zero bias between two semi-infinite perfect crystals, from plane-wave PAW DFT in our DFT code, in r²SCAN, PBEsol and LAK (the meta-GGA of Lebeda, Aschebrock and Kümmel), all on one structure. The junction's potential comes from a slab of 444 atoms, with about 15 Å or more of each crystal, k-points that span 38 Å or more, a Gaussian smearing of 0.1 eV and no search for lower electronic states. Each crystal's potential comes from a bulk run of its own. The plane waves fade out smoothly around 480 eV in r²SCAN, 360 eV in PBEsol and 570 eV in LAK. The conductance per area, G, is averaged over the electrons' energies at 300 K, with the atoms at rest, and is summed over 42 inequivalent k-points in r²SCAN, on a fixed mesh of 10×8. With G₁ and G₂ the perfect crystals' ballistic conductances, the specific resistance is 1/G − (1/G₁ + 1/G₂)/2, a formula that takes the arriving electrons' directions to be randomised. 1 fΩ m² is 10⁻¹⁵ Ω m². The junction is one boundary of the periodic cell, cut midway to the next on each side, and not relaxed again. The program's second, refined self-consistent run was left out.", "structure_found_by": "Learned potentials only proposed the structures. 4 independent searches, and one more from their best, made 6,295 trials on the learned PET-MAD-XS, many with annealing, that varied the grains' slide and the boundary's number of atoms, and exchanged unlike atoms, at the crystal's own composition. The learned PET-MAD ranked the best, and another learned potential annealed the lowest again. r²SCAN relaxed 28 candidates, and this is the lowest that ended soundly, as the relaxation's mesh ranked them. No larger repeat was tried, and the search kept the boundary to a layer about 10 Å thick.", "tests": "These tests began from our usual meshes, which have a single layer of k-points along the normal. We tested one randomly drawn high-angle boundary in each of nine conductors, in r²SCAN. Grains about 1.7 times as thick changed the energy by at most 3%. Outside MoSi2, they changed the resistance by 4% in Cu and by under 2% in the rest. In six, 18 Å of each crystal in place of 11, and a finer sum over k-points, each changed the resistance by under 1%. MoSi2's changed by 7% with a longer slab and by 2% with a finer sum. Searches twice as long, from other seeds, changed the energy by at most 1.9% for eight boundaries in elemental metals and eight in compounds, but two of their resistances by 5 and 9%. For one boundary each in CoAl, RhAl, IrAl, NiSi and NiSi2, 22 Å of each crystal in place of 15 changed the resistance by at most 0.4%, though a crystal's potential had strayed by up to 0.5 eV. On 15 ordered grain boundaries in 11 conductors, 25 Å of each crystal in the slab changed the resistance by at most 0.5%. As a second code, SIESTA with TBtrans repeated 21 of our smaller general boundaries and faults in PBEsol, on the same structures and by the same formula. Of those, 9 had guests, and all were drawn at random. Our DFT code's whole resistance differed from SIESTA's by a median 0.9%, and by at most 19%.", "lab_check": "We found no usable measurement of the resistance of a boundary or fault in such a compound. On elemental metals' clean boundaries this method missed its lab check, as in earlier studies, since real polycrystals resisted up to several times as much. These energies haven't been compared with measurements.", "geometry": {"chosen": "At random, from the boundaries with unlike planes on the two sides that fit a small periodic cell, are turned by over 15° and lie over 10° from a symmetric one, leaving out those near Σ3 to Σ11. It stands for a general boundary, but isn't a draw from a real film's.", "lower grain": {"plane": "(1 -5 3)", "along_x": "[-1 -2 -3]"}, "upper grain": {"plane": "(1 -17 5)", "along_x": "[-2 -1 -3]"}, "disorientation_deg": 21.8, "that_smallest_equivalent_rotation's_axis_from_the_boundary's_normal_deg": 47, "sigma": 21, "largest_strain_of_either_grain_in_the_plane_percent": 0.0, "r²SCAN_lattice_constants_A": [5.386, 5.386, 5.386]}, "energy_J_m2": {"r²SCAN": 1.04, "PBEsol": 1.02, "RPBE": 0.88}, "resistance": {"r²SCAN": {"specific_resistance_fOhm_m2": 3.25, "conductance_per_fOhm_m2": 0.1955, "perfect_crystal's_ballistic_conductance_per_fOhm_m2": {"lower grain": 0.546, "upper grain": 0.524}, "percent_of_channels_reflected": {"lower grain": 64.2, "upper grain": 62.7}, "percent_that_must_reflect_for_want_of_a_channel_at_the_same_wavevector_of_this_cell": {"lower grain": 9.0, "upper grain": 5.0}, "change_in_the_resistance_on_every_other_k_point_percent": 1.3}, "PBEsol": {"specific_resistance_fOhm_m2": 2.66, "conductance_per_fOhm_m2": 0.2272, "perfect_crystal's_ballistic_conductance_per_fOhm_m2": {"lower grain": 0.584, "upper grain": 0.565}, "percent_of_channels_reflected": {"lower grain": 61.1, "upper grain": 59.8}, "percent_that_must_reflect_for_want_of_a_channel_at_the_same_wavevector_of_this_cell": {"lower grain": 8.0, "upper grain": 5.0}, "change_in_the_resistance_on_every_other_k_point_percent": 0.0}, "LAK": {"specific_resistance_fOhm_m2": 3.67, "conductance_per_fOhm_m2": 0.1779, "perfect_crystal's_ballistic_conductance_per_fOhm_m2": {"lower grain": 0.525, "upper grain": 0.502}, "percent_of_channels_reflected": {"lower grain": 66.1, "upper grain": 64.6}, "percent_that_must_reflect_for_want_of_a_channel_at_the_same_wavevector_of_this_cell": {"lower grain": 10.0, "upper grain": 6.0}, "change_in_the_resistance_on_every_other_k_point_percent": 2.9}}, "its_range_across_methods_as_percent_of_their_mean": 31.8, "resistivity_that_one_such_boundary_across_a_line_every_10_nm_would_add_uOhm_cm": {"r²SCAN": 32.5, "PBEsol": 26.6, "LAK": 36.7}, "resistance_over_that_of_a_wall_that_scatters_every_electron_at_random": {"r²SCAN": 1.7, "PBEsol": 1.5, "LAK": 1.9}, "copper_by_the_same_methods": {"of": "the same boundary", "specific_resistance_fOhm_m2": {"r²SCAN": 0.137, "PBEsol": 0.137, "LAK": 0.141}, "this_one's_over_that": {"r²SCAN": 24, "PBEsol": 19, "LAK": 26}}, "another_form_of_this_boundary": {"about": "In r²SCAN, the highest form on which one of the searches ended, as the relaxation's mesh ranked them.", "energy_J_m2": 1.12, "specific_resistance_fOhm_m2": 4.11}, "the_boundary": {"about": "In r²SCAN, against the perfect crystal with as many atoms. An atom is disturbed if its dozen or so nearest neighbours lie, as a root mean square, over 0.23 Å from their places on either side, where one of the wrong element counts as missing.", "repeat's_area_A2": 128.7, "excess_volume_A3_per_A2": 0.26, "disturbed_atoms_per_nm2": 54.4, "thickness_of_their_layer_A": 8.5, "change_in_pairs_within_2.51_A_per_nm2": {"Si–Si": 10.9, "Si–Ni": -14.0, "Ni–Ni": 0.8}, "shortest_distances_A": {"Si–Si": {"here": 2.23, "in_the_bulk": 2.69}, "Si–Ni": {"here": 2.2, "in_the_bulk": 2.33}, "Ni–Ni": {"here": 2.44, "in_the_bulk": 3.81}}, "roomiest_hole's_distance_to_its_atoms_A": {"here": 2.47, "in_the_bulk": 2.33}}, "structure": {"repeat_in_the_plane_A": [[10.0765, 0.0, 0.0], [5.0382, 12.7742, 0.0]], "lower_crystal": {"fills_the_heights_below_A": -0.114, "vectors_A": [[5.0382, 4.2581, 0.0], [-5.0383, 4.2581, 0.0], [3.5987, 0.8516, 0.9104]], "atoms_A": [["Ni", 0.0, 0.0, 0.0], ["Si", -2.159, 0.852, -0.228], ["Si", -6.478, 2.555, -0.683]]}, "atoms_between_A": [["Ni", 5.055, 4.256, -0.078], ["Ni", 0.0, 0.0, 0.0], ["Ni", 10.06, 8.519, 0.078], ["Si", 7.192, 3.385, 0.222], ["Si", 7.197, 11.934, 0.23], ["Si", 12.231, 7.681, 0.242], ["Si", 6.49, 5.953, 0.624], ["Si", 1.435, 1.678, 0.721], ["Si", 11.491, 10.238, 0.735], ["Ni", 13.675, 9.417, 0.865], ["Ni", 3.601, 0.852, 0.891], ["Ni", 8.63, 5.081, 0.939], ["Si", 5.751, 8.55, 1.098], ["Si", 10.779, 4.204, 1.164], ["Si", 10.774, 12.751, 1.173], ["Si", 5.046, 2.551, 1.523], ["Si", 5.034, 11.088, 1.611], ["Si", 10.041, 6.806, 1.639], ["Ni", 12.197, 5.921, 1.8], ["Ni", 7.188, 10.233, 1.808], ["Ni", 7.19, 1.671, 1.813], ["Si", 4.306, 5.117, 1.969], ["Si", 9.351, 0.832, 2.058], ["Si", 9.343, 9.364, 2.146], ["Si", 3.581, 7.654, 2.386], ["Si", 8.647, 3.36, 2.507], ["Si", 8.606, 11.933, 2.539], ["Ni", 5.753, 6.821, 2.623], ["Ni", 10.792, 2.503, 2.782], ["Ni", 10.733, 11.081, 2.812], ["Si", 12.914, 10.271, 2.924], ["Si", 7.898, 5.947, 2.971], ["Si", 2.875, 1.67, 2.973], ["Si", 7.179, 8.52, 3.38], ["Si", 2.116, 4.243, 3.42], ["Si", 12.228, 12.739, 3.436], ["Ni", 4.305, 3.428, 3.518], ["Ni", 14.404, 11.931, 3.652], ["Ni", 9.291, 7.649, 3.7], ["Si", 6.441, 2.509, 3.835], ["Si", 11.424, 6.81, 3.841], ["Si", 6.466, 11.063, 3.895], ["Si", 5.773, 5.102, 4.183], ["Ni", 12.88, 8.507, 4.298], ["Si", 0.7, 0.869, 4.462], ["Ni", 7.89, 4.195, 4.495], ["Si", 10.758, 9.373, 4.547], ["Ni", 7.895, 12.753, 4.609], ["Si", 4.979, 7.752, 4.624], ["Si", 10.088, 3.414, 4.826], ["Si", 10.044, 11.827, 4.978], ["Si", 4.346, 1.718, 5.118], ["Si", 4.255, 10.09, 5.148], ["Si", 9.325, 5.917, 5.285], ["Ni", 6.479, 9.323, 5.388], ["Ni", 6.472, 0.821, 5.426], ["Ni", 11.46, 5.105, 5.463], ["Si", 3.571, 4.343, 5.56], ["Si", 8.692, 0.135, 5.707], ["Si", 2.881, 6.78, 5.776], ["Si", 8.615, 8.391, 5.82], ["Ni", 5.038, 6.057, 6.062], ["Si", 7.967, 2.543, 6.068], ["Si", 7.768, 11.019, 6.2], ["Ni", 10.124, 1.861, 6.502], ["Si", 7.101, 4.993, 6.539], ["Si", 2.198, 0.954, 6.678], ["Ni", 9.862, 10.124, 6.688], ["Si", 6.466, 7.616, 6.901], ["Ni", 3.737, 2.685, 7.045], ["Si", 13.979, 11.128, 7.189], ["Si", 1.601, 3.508, 7.309], ["Si", 10.938, 12.259, 7.381], ["Ni", 8.595, 6.523, 7.4], ["Si", 6.042, 2.055, 7.477], ["Si", 5.037, 4.543, 7.674], ["Ni", 6.112, 10.518, 7.82], ["Si", 11.802, 9.529, 7.831], ["Si", 3.042, 7.592, 7.847], ["Si", 10.833, 5.805, 8.074], ["Ni", 8.223, 2.421, 8.31], ["Si", 4.097, 0.833, 8.324], ["Si", 9.579, 8.312, 8.435], ["Ni", 5.095, 6.868, 8.579], ["Si", 8.251, 10.337, 8.716], ["Si", 6.756, 12.507, 8.798], ["Ni", 12.497, 11.415, 8.892], ["Si", 10.323, 1.95, 8.906], ["Si", 8.782, 4.527, 8.984], ["Ni", 4.721, 2.98, 9.264], ["Si", 7.322, 6.651, 9.333], ["Si", 5.96, 8.857, 9.416], ["Ni", 11.549, 7.658, 9.461], ["Si", 4.617, 11.07, 9.56], ["Si", 8.152, 0.637, 9.746], ["Ni", 11.016, 4.003, 9.789], ["Ni", 8.774, 12.178, 9.957], ["Si", 6.827, 2.859, 9.998], ["Si", 5.243, 5.103, 10.087], ["Si", 3.7, 7.407, 10.263], ["Ni", 8.09, 8.572, 10.367], ["Si", 12.371, 9.687, 10.381], ["Si", 11.004, 11.938, 10.551], ["Ni", 0.26, 0.277, 10.571], ["Si", 3.077, 3.688, 10.729], ["Si", 4.542, 1.372, 10.806], ["Ni", 7.426, 4.915, 10.921], ["Si", 11.688, 5.928, 10.927], ["Si", 10.219, 8.236, 11.181], ["Ni", 4.487, 9.388, 11.199], ["Si", 8.812, 10.486, 11.394], ["Si", 0.937, 2.331, 11.455], ["Si", 2.323, 0.021, 11.551], ["Ni", 6.714, 1.157, 11.59], ["Si", 9.597, 4.561, 11.612], ["Ni", 3.787, 5.689, 11.82], ["Si", 8.125, 6.857, 11.913], ["Si", 6.639, 9.119, 12.056], ["Si", 5.242, 11.369, 12.167], ["Ni", 10.985, 10.209, 12.179], ["Si", 8.875, 0.859, 12.285], ["Ni", 3.045, 2.042, 12.451], ["Si", 7.411, 3.176, 12.479], ["Si", 5.957, 5.435, 12.632], ["Ni", 10.276, 6.502, 12.746], ["Si", 4.515, 7.672, 12.782], ["Si", 13.148, 9.944, 12.942], ["Si", 11.708, 12.212, 13.095], ["Ni", 7.345, 11.07, 13.13], ["Ni", 9.577, 2.86, 13.247], ["Si", 5.223, 1.745, 13.258], ["Si", 3.777, 4.0, 13.382], ["Si", 12.426, 6.242, 13.543], ["Ni", 6.658, 7.407, 13.661], ["Si", 10.993, 8.491, 13.709], ["Si", 9.527, 10.788, 13.88], ["Ni", 13.881, 11.939, 13.885], ["Si", 3.031, 0.319, 14.014], ["Si", 1.61, 2.579, 14.159], ["Ni", 5.945, 3.733, 14.217], ["Si", 10.252, 4.815, 14.304], ["Si", 8.819, 7.08, 14.461], ["Ni", 13.159, 8.224, 14.522], ["Si", 7.369, 9.366, 14.664], ["Si", 5.905, 11.643, 14.809], ["Ni", 5.19, 0.031, 14.816], ["Si", 9.532, 1.156, 14.857], ["Si", 8.112, 3.4, 15.014], ["Ni", 2.331, 4.547, 15.133]], "upper_crystal": {"fills_the_heights_above_A": 15.171, "vectors_A": [[-10.0765, 0.0, 0.0], [5.0383, -12.7742, 0.0], [-2.879, 4.5419, 0.3035]], "atoms_A": [["Ni", 2.331, 4.547, 15.133], ["Si", 0.172, 4.831, 14.298], ["Si", -4.147, 5.399, 12.629]]}}, "run_times": ["r²SCAN relaxation of the bulk, in our DFT code (3 atoms): 10 s on 16 vCPUs (AMD EPYC).", "search for the boundary's low forms, on the learned potentials PET-MAD-XS and PET-MAD, 5 runs: 7,306 to 7,418 s each on 32 vCPUs (AMD EPYC).", "anneals by molecular dynamics, and relaxations with a learned potential, and not DFT, 3 runs (294 to 309 atoms): 246 to 553 s each on one shared H100.", "r²SCAN relaxation of a form of the boundary, in our DFT code, 28 runs (288 to 321 atoms): 12 to 26 s each on one H100.", "r²SCAN single points of the grains' perfect crystals, in our DFT code, 2 runs (3 atoms): 7 to 14 s each on one H100.", "r²SCAN single point of the bicrystal, in our DFT code, 2 runs (294 to 321 atoms): 69 to 71 s each on one H100.", "PBEsol relaxation of the bulk, in our DFT code (3 atoms): 11 s on one H200.", "PBEsol single point of the bicrystal, in our DFT code (294 atoms): 47 s on one H100.", "PBEsol single points of the grains' perfect crystals, in our DFT code (3 atoms): 13 s on one H100.", "RPBE relaxation of the bulk, in our DFT code (3 atoms): 7 s on one H200.", "RPBE single point of the bicrystal, in our DFT code (294 atoms): 43 s on one H100.", "RPBE single points of the grains' perfect crystals, in our DFT code (3 atoms): 11 s on one H100.", "r²SCAN transmission in our DFT code, 2 runs (444 to 457 atoms): 254 to 266 s each on one H100.", "PBEsol transmission in our DFT code (444 atoms): 171 s on one H100.", "LAK transmission in our DFT code (444 atoms): 551 s on one H100."]}